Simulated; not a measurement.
{"formula": "C12H15F3N4O2Sn", "space_group": "P-1", "property": "Mössbauer parameters", "of": {"nucleus": "119Sn"}, "method": {"name": "r²SCAN+rVV10", "program": "dft", "known_error": "In our tests its isomer shifts missed 27 measured ones by 0.12 mm/s on average, and its splittings were typically a quarter off, and too large for tin(II)."}, "notes": ["The parameters are for atoms at rest. Velocities are for the γ ray of 23.87 keV. The splitting has the sign of eQVzz, for the excited level's tabulated quadrupole moment Q of −132 mb (Stone, IAEA, INDC(NDS)-0833, 2021).", "The isomer shift is against CaSnO₃ or SnO₂, from the density at the nucleus by a straight line that is fitted to the measured shifts of 27 sites. How well it ranks similar crystals hasn't been tested.", "Spin–orbit coupling is left out, which can move the gradients at and beside Sn. In our tests it moved some heavy elements' by next to nothing, and Bi's in Bi₂Se₃ by over half.", "The remaining notes are on the crystal's structure and ground state.", "In a crystal of molecules, the gap in r²SCAN+rVV10 was typically 35 to 45% narrower than by G₀W₀ in our tests."], "caution": "The crystal's structure or ground state is in some doubt; see the notes after the results.", "structure": {"cell": {"a": 8.039, "b": 8.331, "c": 11.594, "alpha": 108.24, "beta": 100.47, "gamma": 105.69}, "sites": [["Sn", "2i", 0.1371, 0.0166, 0.2298], ["C", "2i", 0.1331, 0.4026, 0.244], ["C", "2i", 0.204, 0.5197, 0.8588], ["C", "2i", 0.2039, 0.6914, 0.8474], ["C", "2i", 0.2329, 0.738, 0.4961], ["C", "2i", 0.2554, 0.5638, 0.4855], ["C", "2i", 0.2604, 0.344, 0.167], ["C", "2i", 0.2688, 0.9716, 0.8502], ["C", "2i", 0.3069, 0.3281, 0.5181], ["C", "2i", 0.3221, 0.5077, 0.5789], ["C", "2i", 0.3515, 0.2011, 0.5728], ["C", "2i", 0.3449, 0.8479, 0.873], ["C", "2i", 0.3594, 0.1602, 0.8661], ["O", "2i", 0.2549, 0.1792, 0.1404], ["O", "2i", 0.3608, 0.4561, 0.1405], ["N", "2i", 0.0504, 0.7223, 0.8088], ["N", "2i", 0.0886, 0.8932, 0.8108], ["N", "2i", 0.2055, 0.4211, 0.3738], ["N", "2i", 0.2369, 0.2772, 0.3931], ["H", "2i", 0.093, 0.7296, 0.4898], ["H", "2i", 0.1331, 0.5334, 0.2446], ["H", "2i", 0.1261, 0.4026, 0.771], ["H", "2i", 0.1466, 0.4999, 0.9339], ["H", "2i", 0.2304, 0.1205, 0.5867], ["H", "2i", 0.2678, 0.7819, 0.4215], ["H", "2i", 0.2771, 0.1977, 0.801], ["H", "2i", 0.32, 0.8411, 0.5876], ["H", "2i", 0.3425, 0.5227, 0.8826], ["H", "2i", 0.3774, 0.5892, 0.6789], ["H", "2i", 0.3795, 0.2528, 0.9623], ["H", "2i", 0.3989, 0.1092, 0.5088], ["H", "2i", 0.454, 0.2748, 0.6646], ["H", "2i", 0.4866, 0.8687, 0.9021], ["H", "2i", 0.4905, 0.1766, 0.8487], ["F", "2i", 0.0242, 0.9003, 0.3322], ["F", "2i", 0.0388, 0.8036, 0.0741], ["F", "2i", 0.3614, -0.0226, 0.2838]], "relaxed_in": "r²SCAN+rVV10", "starting_structure": "a measured one from the Crystallography Open Database"}, "values": {"sites": {"Sn": {"isomer_shift_mm_per_s": -0.08, "quadrupole_splitting_mm_per_s": 0.14, "Vzz_1e21_V_per_m2": -1.61, "asymmetry": 0.71, "Vzz_axis": "at 85° to its shortest bond (to F)"}}}, "ground_state": {"method": "r²SCAN+rVV10", "program": "dft", "energy_above_hull_meV_per_atom": 226, "magnetic_order": "none"}, "notes_on_the_results": {"notes": ["By Löwdin's projections, Sn's valence shell holds 0.78 s and 1.32 p electrons, of which the p orbital along the axis of Vzz holds 0.45 electrons, and the two across it 0.44 each on average. These counts move charge from anions to cations, so they compare only between sites with like neighbours, and to about 0.03 electron. In our tests an imbalance of under 0.2 electron followed the gradient poorly. In a few test crystals an s electron was worth about +3.6 mm/s of shift, and a p electron −0.4.", "The remaining notes are on the crystal's structure and ground state.", "The crystal's relaxation moved far from the starting structure."]}, "run_times": {"this_property": ["r²SCAN+rVV10 single point with electric field gradients (74 atoms, 75 k-points): 56 s on 16 vCPUs (Intel Xeon).", "r²SCAN+rVV10 single point (74 atoms, 75 k-points): 1.7 min on 16 vCPUs (Intel Xeon).", "Together these used 42 vCPU-minutes."]}}